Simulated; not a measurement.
{"series": "exchange with a surface group, as the face changes (reaction: GeH₃SiH₃(g) + H* → SiH₃* + GeH₄(g); crystal: Si; cover of the other sites: H; at a surface Si atom)", "what_changes": "the face", "about": "These values are gathered from the members' own records, and the series may have further members that aren't given here. A pair of members is compared in the methods that have both. The methods disagree on it if two put it in opposite orders, each by more than any stated margin, and it's otherwise too close to tell if one is within that margin. Signs are counted likewise. A percentage is null where the mean size is within the margin. Agreement between methods doesn't show that they're right.", "quantities": [{"quantity": "the barrier from the lowest earlier minimum on the surface to the saddle, in eV", "methods_and_checks": ["Plane-wave PAW DFT on slabs in VASP 6.6.1, with no zero-point terms. A learned potential proposed the structures, r²SCAN+rVV10 converged them, and any other method is a single point on those. This sort of step hasn't been checked against measurements. Where 17 of our saddles' energies from the gas were set against experiments, mostly for small molecules on silicon and metals, r²SCAN+rVV10 was off by 0.38 eV on average (70% of their mean size), and too low in 16. On the same structures the error was 0.30 eV (55%) in rev-vdW-DF2, 0.28 eV (51%) in RPBE. These checks, and any counts of repeated searches, are from calculations in our DFT code, another code. On our DFT code's structures for 81 cases, VASP's barriers and energies differed from that code's by a mean 0.016 eV in r²SCAN+rVV10 (1.4% of their mean size), by 0.009 eV or less in HSE06-D3(BJ) and RPBE (under 1%), and by 0.031 eV in rev-vdW-DF2 (3%). In the 38 quickest of 64 cases that were repeated whole, r²SCAN+rVV10's values differed by a median 0.013 eV (1%). But three of those searches ended with another path or site, and had values up to fourfold, or 1.5 eV, apart. RPBE has no dispersion term, so can put a state that dispersion binds, as it does a large adsorbed molecule, far too high. The methods' agreement is therefore also counted without it. A value “on a cluster” is a hybrid's on the slab, corrected to the named method on a cluster that is cut from it, and so isn't independent of that hybrid's."], "members": [{"member": "(001)-2×1", "note": "Its own record lists a doubt.", "r²SCAN+rVV10": 2.05, "CCSD(T) on a cluster": 2.27, "HSE06-D3(BJ)": 2.09, "rev-vdW-DF2": 1.9, "RPBE": 1.61, "ωB97M-V on a cluster": 2.16}, {"member": "(110)", "r²SCAN+rVV10": 1.97, "CCSD(T) on a cluster": 2.13, "HSE06-D3(BJ)": 1.96, "rev-vdW-DF2": 1.81, "RPBE": 1.8, "ωB97M-V on a cluster": 2.01}, {"member": "(111)", "r²SCAN+rVV10": 1.89, "CCSD(T) on a cluster": 2.03, "HSE06-D3(BJ)": 1.86, "rev-vdW-DF2": 1.74, "RPBE": 1.92, "ωB97M-V on a cluster": 1.93}], "agreement": {"margin": 0.03, "all methods but CCSD(T) on a cluster and RPBE and ωB97M-V on a cluster": {"on_each_member's_sign": {"agree": 3, "disagree": 0}, "on_each_pair's_order": {"agree": 3, "disagree": 0}}, "all methods": {"on_each_member's_sign": {"agree": 3, "disagree": 0}, "on_each_pair's_order": {"agree": 0, "disagree": 3}}, "HSE06-D3(BJ) against r²SCAN+rVV10": {"on_each_member's_sign": {"agree": 3, "disagree": 0}, "on_each_pair's_order": {"agree": 3, "disagree": 0}, "mean_difference": 0.0, "mean_absolute_difference_as_percent_of_the_mean_size": 1.4, "mean_absolute_difference_in_changes_between_members_as_percent_of_their_mean_size": 43.7}, "rev-vdW-DF2 against r²SCAN+rVV10": {"on_each_member's_sign": {"agree": 3, "disagree": 0}, "on_each_pair's_order": {"agree": 3, "disagree": 0}, "mean_difference": -0.153, "mean_absolute_difference_as_percent_of_the_mean_size": 7.8, "mean_absolute_difference_in_changes_between_members_as_percent_of_their_mean_size": 6.3}, "CCSD(T) on a cluster against r²SCAN+rVV10": {"on_each_member's_sign": {"agree": 3, "disagree": 0}, "on_each_pair's_order": {"agree": 3, "disagree": 0}, "mean_difference": 0.173, "mean_absolute_difference_as_percent_of_the_mean_size": 8.8, "mean_absolute_difference_in_changes_between_members_as_percent_of_their_mean_size": 50.0}, "RPBE against r²SCAN+rVV10": {"on_each_member's_sign": {"agree": 3, "disagree": 0}, "on_each_pair's_order": {"agree": 0, "disagree": 3}, "mean_difference": -0.193, "mean_absolute_difference_as_percent_of_the_mean_size": 10.8, "mean_absolute_difference_in_changes_between_members_as_percent_of_their_mean_size": 293.8}, "ωB97M-V on a cluster against r²SCAN+rVV10": {"on_each_member's_sign": {"agree": 3, "disagree": 0}, "on_each_pair's_order": {"agree": 3, "disagree": 0}, "mean_difference": 0.0633, "mean_absolute_difference_as_percent_of_the_mean_size": 3.2, "mean_absolute_difference_in_changes_between_members_as_percent_of_their_mean_size": 43.8}}}, {"quantity": "the largest rise on the whole way from the reactants to the products, any desorption included, in eV", "methods_and_checks": ["Plane-wave PAW DFT on slabs in VASP 6.6.1, with no zero-point terms. A learned potential proposed the structures, r²SCAN+rVV10 converged them, and any other method is a single point on those. This sort of step hasn't been checked against measurements. Where 17 of our saddles' energies from the gas were set against experiments, mostly for small molecules on silicon and metals, r²SCAN+rVV10 was off by 0.38 eV on average (70% of their mean size), and too low in 16. On the same structures the error was 0.30 eV (55%) in rev-vdW-DF2, 0.28 eV (51%) in RPBE. These checks, and any counts of repeated searches, are from calculations in our DFT code, another code. On our DFT code's structures for 81 cases, VASP's barriers and energies differed from that code's by a mean 0.016 eV in r²SCAN+rVV10 (1.4% of their mean size), by 0.009 eV or less in HSE06-D3(BJ) and RPBE (under 1%), and by 0.031 eV in rev-vdW-DF2 (3%). In the 38 quickest of 64 cases that were repeated whole, r²SCAN+rVV10's values differed by a median 0.013 eV (1%). But three of those searches ended with another path or site, and had values up to fourfold, or 1.5 eV, apart. RPBE has no dispersion term, so can put a state that dispersion binds, as it does a large adsorbed molecule, far too high. The methods' agreement is therefore also counted without it. A value “on a cluster” is a hybrid's on the slab, corrected to the named method on a cluster that is cut from it, and so isn't independent of that hybrid's."], "members": [{"member": "(001)-2×1", "note": "Its own record lists a doubt.", "r²SCAN+rVV10": 2.05, "CCSD(T) on a cluster": 2.27, "HSE06-D3(BJ)": 2.09, "rev-vdW-DF2": 1.9, "RPBE": 1.97, "ωB97M-V on a cluster": 2.16}, {"member": "(110)", "r²SCAN+rVV10": 1.97, "CCSD(T) on a cluster": 2.13, "HSE06-D3(BJ)": 1.96, "rev-vdW-DF2": 1.81, "RPBE": 1.94, "ωB97M-V on a cluster": 2.01}, {"member": "(111)", "r²SCAN+rVV10": 1.89, "CCSD(T) on a cluster": 2.03, "HSE06-D3(BJ)": 1.86, "rev-vdW-DF2": 1.74, "RPBE": 2.04, "ωB97M-V on a cluster": 1.93}], "agreement": {"margin": 0.03, "all methods but CCSD(T) on a cluster and RPBE and ωB97M-V on a cluster": {"on_each_member's_sign": {"agree": 3, "disagree": 0}, "on_each_pair's_order": {"agree": 3, "disagree": 0}}, "all methods": {"on_each_member's_sign": {"agree": 3, "disagree": 0}, "on_each_pair's_order": {"agree": 0, "disagree": 2, "too_close_to_tell": 1}}, "HSE06-D3(BJ) against r²SCAN+rVV10": {"on_each_member's_sign": {"agree": 3, "disagree": 0}, "on_each_pair's_order": {"agree": 3, "disagree": 0}, "mean_difference": 0.0, "mean_absolute_difference_as_percent_of_the_mean_size": 1.4, "mean_absolute_difference_in_changes_between_members_as_percent_of_their_mean_size": 43.7}, "rev-vdW-DF2 against r²SCAN+rVV10": {"on_each_member's_sign": {"agree": 3, "disagree": 0}, "on_each_pair's_order": {"agree": 3, "disagree": 0}, "mean_difference": -0.153, "mean_absolute_difference_as_percent_of_the_mean_size": 7.8, "mean_absolute_difference_in_changes_between_members_as_percent_of_their_mean_size": 6.3}, "CCSD(T) on a cluster against r²SCAN+rVV10": {"on_each_member's_sign": {"agree": 3, "disagree": 0}, "on_each_pair's_order": {"agree": 3, "disagree": 0}, "mean_difference": 0.173, "mean_absolute_difference_as_percent_of_the_mean_size": 8.8, "mean_absolute_difference_in_changes_between_members_as_percent_of_their_mean_size": 50.0}, "RPBE against r²SCAN+rVV10": {"on_each_member's_sign": {"agree": 3, "disagree": 0}, "on_each_pair's_order": {"agree": 0, "disagree": 2, "too_close_to_tell": 1}, "mean_difference": 0.0133, "mean_absolute_difference_as_percent_of_the_mean_size": 4.4, "mean_absolute_difference_in_changes_between_members_as_percent_of_their_mean_size": 143.8}, "ωB97M-V on a cluster against r²SCAN+rVV10": {"on_each_member's_sign": {"agree": 3, "disagree": 0}, "on_each_pair's_order": {"agree": 3, "disagree": 0}, "mean_difference": 0.0633, "mean_absolute_difference_as_percent_of_the_mean_size": 3.2, "mean_absolute_difference_in_changes_between_members_as_percent_of_their_mean_size": 43.8}}}, {"quantity": "the saddle's energy from the gas, in eV", "methods_and_checks": ["Plane-wave PAW DFT on slabs in VASP 6.6.1, with no zero-point terms. A learned potential proposed the structures, r²SCAN+rVV10 converged them, and any other method is a single point on those. This sort of step hasn't been checked against measurements. Where 17 of our saddles' energies from the gas were set against experiments, mostly for small molecules on silicon and metals, r²SCAN+rVV10 was off by 0.38 eV on average (70% of their mean size), and too low in 16. On the same structures the error was 0.30 eV (55%) in rev-vdW-DF2, 0.28 eV (51%) in RPBE. These checks, and any counts of repeated searches, are from calculations in our DFT code, another code. On our DFT code's structures for 81 cases, VASP's barriers and energies differed from that code's by a mean 0.016 eV in r²SCAN+rVV10 (1.4% of their mean size), by 0.009 eV or less in HSE06-D3(BJ) and RPBE (under 1%), and by 0.031 eV in rev-vdW-DF2 (3%). In the 38 quickest of 64 cases that were repeated whole, r²SCAN+rVV10's values differed by a median 0.013 eV (1%). But three of those searches ended with another path or site, and had values up to fourfold, or 1.5 eV, apart. RPBE has no dispersion term, so can put a state that dispersion binds, as it does a large adsorbed molecule, far too high. The methods' agreement is therefore also counted without it. A value “on a cluster” is a hybrid's on the slab, corrected to the named method on a cluster that is cut from it, and so isn't independent of that hybrid's."], "members": [{"member": "(001)-2×1", "note": "Its own record lists a doubt.", "r²SCAN+rVV10": 1.69, "CCSD(T) on a cluster": 1.77, "HSE06-D3(BJ)": 1.56, "rev-vdW-DF2": 1.52, "RPBE": 1.97, "ωB97M-V on a cluster": 1.66}, {"member": "(110)", "r²SCAN+rVV10": 1.73, "CCSD(T) on a cluster": 1.8, "HSE06-D3(BJ)": 1.61, "rev-vdW-DF2": 1.55, "RPBE": 1.94, "ωB97M-V on a cluster": 1.69}, {"member": "(111)", "r²SCAN+rVV10": 1.69, "CCSD(T) on a cluster": 1.73, "HSE06-D3(BJ)": 1.52, "rev-vdW-DF2": 1.5, "RPBE": 2.04, "ωB97M-V on a cluster": 1.63}], "agreement": {"margin": 0.03, "all methods but CCSD(T) on a cluster and RPBE and ωB97M-V on a cluster": {"on_each_member's_sign": {"agree": 3, "disagree": 0}, "on_each_pair's_order": {"agree": 1, "disagree": 0, "too_close_to_tell": 2}}, "all methods": {"on_each_member's_sign": {"agree": 3, "disagree": 0}, "on_each_pair's_order": {"agree": 0, "disagree": 2, "too_close_to_tell": 1}}, "HSE06-D3(BJ) against r²SCAN+rVV10": {"on_each_member's_sign": {"agree": 3, "disagree": 0}, "on_each_pair's_order": {"agree": 2, "disagree": 0, "too_close_to_tell": 1}, "mean_difference": -0.14, "mean_absolute_difference_as_percent_of_the_mean_size": 8.2, "mean_absolute_difference_in_changes_between_members_as_percent_of_their_mean_size": null}, "rev-vdW-DF2 against r²SCAN+rVV10": {"on_each_member's_sign": {"agree": 3, "disagree": 0}, "on_each_pair's_order": {"agree": 1, "disagree": 0, "too_close_to_tell": 2}, "mean_difference": -0.18, "mean_absolute_difference_as_percent_of_the_mean_size": 10.6, "mean_absolute_difference_in_changes_between_members_as_percent_of_their_mean_size": null}, "CCSD(T) on a cluster against r²SCAN+rVV10": {"on_each_member's_sign": {"agree": 3, "disagree": 0}, "on_each_pair's_order": {"agree": 1, "disagree": 0, "too_close_to_tell": 2}, "mean_difference": 0.0633, "mean_absolute_difference_as_percent_of_the_mean_size": 3.7, "mean_absolute_difference_in_changes_between_members_as_percent_of_their_mean_size": null}, "RPBE against r²SCAN+rVV10": {"on_each_member's_sign": {"agree": 3, "disagree": 0}, "on_each_pair's_order": {"agree": 0, "disagree": 1, "too_close_to_tell": 2}, "mean_difference": 0.28, "mean_absolute_difference_as_percent_of_the_mean_size": 16.4, "mean_absolute_difference_in_changes_between_members_as_percent_of_their_mean_size": null}, "ωB97M-V on a cluster against r²SCAN+rVV10": {"on_each_member's_sign": {"agree": 3, "disagree": 0}, "on_each_pair's_order": {"agree": 1, "disagree": 0, "too_close_to_tell": 2}, "mean_difference": -0.0433, "mean_absolute_difference_as_percent_of_the_mean_size": 2.5, "mean_absolute_difference_in_changes_between_members_as_percent_of_their_mean_size": null}}}, {"quantity": "the adsorption energy, in eV", "methods_and_checks": ["Plane-wave PAW DFT on slabs in VASP 6.6.1, with no zero-point terms. A learned potential proposed the structures, r²SCAN+rVV10 converged them, and any other method is a single point on those. This sort of step hasn't been checked against measurements. Where 17 of our saddles' energies from the gas were set against experiments, mostly for small molecules on silicon and metals, r²SCAN+rVV10 was off by 0.38 eV on average (70% of their mean size), and too low in 16. On the same structures the error was 0.30 eV (55%) in rev-vdW-DF2, 0.28 eV (51%) in RPBE. These checks, and any counts of repeated searches, are from calculations in our DFT code, another code. On our DFT code's structures for 81 cases, VASP's barriers and energies differed from that code's by a mean 0.016 eV in r²SCAN+rVV10 (1.4% of their mean size), by 0.009 eV or less in HSE06-D3(BJ) and RPBE (under 1%), and by 0.031 eV in rev-vdW-DF2 (3%). In the 38 quickest of 64 cases that were repeated whole, r²SCAN+rVV10's values differed by a median 0.013 eV (1%). But three of those searches ended with another path or site, and had values up to fourfold, or 1.5 eV, apart. RPBE has no dispersion term, so can put a state that dispersion binds, as it does a large adsorbed molecule, far too high. The methods' agreement is therefore also counted without it. A value “on a cluster” is a hybrid's on the slab, corrected to the named method on a cluster that is cut from it, and so isn't independent of that hybrid's."], "members": [{"member": "(001)-2×1", "note": "Its own record lists a doubt.", "r²SCAN+rVV10": -0.36, "CCSD(T) on a cluster": -0.5, "HSE06-D3(BJ)": -0.53, "rev-vdW-DF2": -0.38, "RPBE": 0.36, "ωB97M-V on a cluster": -0.5}, {"member": "(110)", "r²SCAN+rVV10": -0.24, "CCSD(T) on a cluster": -0.32, "HSE06-D3(BJ)": -0.35, "rev-vdW-DF2": -0.26, "RPBE": 0.14, "ωB97M-V on a cluster": -0.32}, {"member": "(111)", "r²SCAN+rVV10": -0.2, "CCSD(T) on a cluster": -0.3, "HSE06-D3(BJ)": -0.34, "rev-vdW-DF2": -0.24, "RPBE": 0.13, "ωB97M-V on a cluster": -0.3}], "agreement": {"margin": 0.03, "all methods but CCSD(T) on a cluster and RPBE and ωB97M-V on a cluster": {"on_each_member's_sign": {"agree": 3, "disagree": 0}, "on_each_pair's_order": {"agree": 2, "disagree": 0, "too_close_to_tell": 1}}, "all methods": {"on_each_member's_sign": {"agree": 0, "disagree": 3}, "on_each_pair's_order": {"agree": 0, "disagree": 2, "too_close_to_tell": 1}}, "HSE06-D3(BJ) against r²SCAN+rVV10": {"on_each_member's_sign": {"agree": 3, "disagree": 0}, "on_each_pair's_order": {"agree": 2, "disagree": 0, "too_close_to_tell": 1}, "mean_difference": -0.14, "mean_absolute_difference_as_percent_of_the_mean_size": 52.5, "mean_absolute_difference_in_changes_between_members_as_percent_of_their_mean_size": 37.5}, "rev-vdW-DF2 against r²SCAN+rVV10": {"on_each_member's_sign": {"agree": 3, "disagree": 0}, "on_each_pair's_order": {"agree": 2, "disagree": 0, "too_close_to_tell": 1}, "mean_difference": -0.0267, "mean_absolute_difference_as_percent_of_the_mean_size": 10.0, "mean_absolute_difference_in_changes_between_members_as_percent_of_their_mean_size": 12.5}, "CCSD(T) on a cluster against r²SCAN+rVV10": {"on_each_member's_sign": {"agree": 3, "disagree": 0}, "on_each_pair's_order": {"agree": 2, "disagree": 0, "too_close_to_tell": 1}, "mean_difference": -0.107, "mean_absolute_difference_as_percent_of_the_mean_size": 40.0, "mean_absolute_difference_in_changes_between_members_as_percent_of_their_mean_size": 37.5}, "RPBE against r²SCAN+rVV10": {"on_each_member's_sign": {"agree": 0, "disagree": 3}, "on_each_pair's_order": {"agree": 0, "disagree": 2, "too_close_to_tell": 1}, "mean_difference": 0.477, "mean_absolute_difference_as_percent_of_the_mean_size": 178.8, "mean_absolute_difference_in_changes_between_members_as_percent_of_their_mean_size": 243.8}, "ωB97M-V on a cluster against r²SCAN+rVV10": {"on_each_member's_sign": {"agree": 3, "disagree": 0}, "on_each_pair's_order": {"agree": 2, "disagree": 0, "too_close_to_tell": 1}, "mean_difference": -0.107, "mean_absolute_difference_as_percent_of_the_mean_size": 40.0, "mean_absolute_difference_in_changes_between_members_as_percent_of_their_mean_size": 37.5}}}, {"quantity": "the reaction energy, in eV", "methods_and_checks": ["Plane-wave PAW DFT on slabs in VASP 6.6.1, with no zero-point terms. A learned potential proposed the structures, r²SCAN+rVV10 converged them, and any other method is a single point on those. This sort of step hasn't been checked against measurements. Where 17 of our saddles' energies from the gas were set against experiments, mostly for small molecules on silicon and metals, r²SCAN+rVV10 was off by 0.38 eV on average (70% of their mean size), and too low in 16. On the same structures the error was 0.30 eV (55%) in rev-vdW-DF2, 0.28 eV (51%) in RPBE. These checks, and any counts of repeated searches, are from calculations in our DFT code, another code. On our DFT code's structures for 81 cases, VASP's barriers and energies differed from that code's by a mean 0.016 eV in r²SCAN+rVV10 (1.4% of their mean size), by 0.009 eV or less in HSE06-D3(BJ) and RPBE (under 1%), and by 0.031 eV in rev-vdW-DF2 (3%). In the 38 quickest of 64 cases that were repeated whole, r²SCAN+rVV10's values differed by a median 0.013 eV (1%). But three of those searches ended with another path or site, and had values up to fourfold, or 1.5 eV, apart. RPBE has no dispersion term, so can put a state that dispersion binds, as it does a large adsorbed molecule, far too high. The methods' agreement is therefore also counted without it. A value “on a cluster” is a hybrid's on the slab, corrected to the named method on a cluster that is cut from it, and so isn't independent of that hybrid's."], "members": [{"member": "(001)-2×1", "note": "Its own record lists a doubt.", "r²SCAN+rVV10": -0.15, "CCSD(T) on a cluster": -0.24, "HSE06-D3(BJ)": -0.27, "rev-vdW-DF2": -0.2, "RPBE": 0.02, "ωB97M-V on a cluster": -0.2}, {"member": "(110)", "r²SCAN+rVV10": -0.05, "CCSD(T) on a cluster": -0.14, "HSE06-D3(BJ)": -0.18, "rev-vdW-DF2": -0.1, "RPBE": 0.21, "ωB97M-V on a cluster": -0.11}, {"member": "(111)", "r²SCAN+rVV10": -0.16, "CCSD(T) on a cluster": -0.26, "HSE06-D3(BJ)": -0.29, "rev-vdW-DF2": -0.22, "RPBE": 0.05, "ωB97M-V on a cluster": -0.22}], "agreement": {"margin": 0.03, "all methods but CCSD(T) on a cluster and RPBE and ωB97M-V on a cluster": {"on_each_member's_sign": {"agree": 3, "disagree": 0}, "on_each_pair's_order": {"agree": 2, "disagree": 0, "too_close_to_tell": 1}}, "all methods": {"on_each_member's_sign": {"agree": 0, "disagree": 2, "too_close_to_tell": 1}, "on_each_pair's_order": {"agree": 2, "disagree": 0, "too_close_to_tell": 1}}, "HSE06-D3(BJ) against r²SCAN+rVV10": {"on_each_member's_sign": {"agree": 3, "disagree": 0}, "on_each_pair's_order": {"agree": 2, "disagree": 0, "too_close_to_tell": 1}, "mean_difference": -0.127, "mean_absolute_difference_as_percent_of_the_mean_size": 105.6, "mean_absolute_difference_in_changes_between_members_as_percent_of_their_mean_size": 9.1}, "rev-vdW-DF2 against r²SCAN+rVV10": {"on_each_member's_sign": {"agree": 3, "disagree": 0}, "on_each_pair's_order": {"agree": 2, "disagree": 0, "too_close_to_tell": 1}, "mean_difference": -0.0533, "mean_absolute_difference_as_percent_of_the_mean_size": 44.4, "mean_absolute_difference_in_changes_between_members_as_percent_of_their_mean_size": 9.1}, "CCSD(T) on a cluster against r²SCAN+rVV10": {"on_each_member's_sign": {"agree": 3, "disagree": 0}, "on_each_pair's_order": {"agree": 2, "disagree": 0, "too_close_to_tell": 1}, "mean_difference": -0.0933, "mean_absolute_difference_as_percent_of_the_mean_size": 77.8, "mean_absolute_difference_in_changes_between_members_as_percent_of_their_mean_size": 9.1}, "RPBE against r²SCAN+rVV10": {"on_each_member's_sign": {"agree": 0, "disagree": 2, "too_close_to_tell": 1}, "on_each_pair's_order": {"agree": 2, "disagree": 0, "too_close_to_tell": 1}, "mean_difference": 0.213, "mean_absolute_difference_as_percent_of_the_mean_size": 177.8, "mean_absolute_difference_in_changes_between_members_as_percent_of_their_mean_size": 81.8}, "ωB97M-V on a cluster against r²SCAN+rVV10": {"on_each_member's_sign": {"agree": 3, "disagree": 0}, "on_each_pair's_order": {"agree": 2, "disagree": 0, "too_close_to_tell": 1}, "mean_difference": -0.0567, "mean_absolute_difference_as_percent_of_the_mean_size": 47.2, "mean_absolute_difference_in_changes_between_members_as_percent_of_their_mean_size": 9.1}}}]}